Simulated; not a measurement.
{"formula": "Ni2AuSi4", "space_group": "R-3m", "property": "relaxed structure and formation energy", "method": {"name": "r²SCAN", "program": "dft", "known_error": "On alloys and other crystals with few anions or none in our tests, it missed measured formation enthalpies by 0.05 eV per atom and volumes by 1.5% on average. Its competing phases and elements may have used one too. Put on one zero, their energies agreed within 0.13 meV per atom in nine of ten, but about one magnetic run in fifty ended in another state."}, "notes": ["A learned potential took the relaxation's first steps, and DFT finished it. No distortion of lower symmetry was looked for, except any that an order of spins or orbitals brings, so the crystal may be unstable against one.", "The values with spin–orbit coupling rest on a further run, with no atom moved. All the others leave it out.", "The hull is built from a list of measured and predicted phases of these elements, in the same method. Most of those were relaxed by a learned potential and then loosely by DFT, which in a few left the potential's cell as it was.", "In our tests the cohesive energies of 22 transition metals missed by 0.4 eV per atom on average, and a compound carries its elements' errors in proportion.", "The states at the Fermi level are averaged over about 0.1 eV.", "A label such as Si1 counts that element's sites, in the structure's order.", "The formation energy is relative to ferromagnetic fcc Ni, fcc Au and diamond Si.", "Our list of phases has no other structure of this formula, so none was compared."], "values": {"formation_energy_eV_per_atom": -0.318, "energy_above_hull_meV_per_atom": 2, "cohesive_energy_eV_per_atom": 4.8, "band_gap_eV": 0.0, "states_at_fermi_level_per_eV_per_atom": 0.2, "unenhanced_sommerfeld_coefficient_mJ_per_K2_per_mol_of_atoms": 0.46, "density_g_per_cm3": 7.23, "volume_Å3_per_atom": 14.0, "magnetic_order": "none", "formation_energy_with_spin_orbit_eV_per_atom": -0.324, "band_gap_with_spin_orbit_eV": 0.0, "states_at_fermi_level_with_spin_orbit_per_eV_per_atom": 0.2, "dimensions_of_bonding": 3, "is_polar": false, "nearest_neighbours_Å": {"Ni–Si": 2.28, "Ni–Au": 2.53}, "neighbours": {"Ni": "7 Si (4 at 2.28 and 3 at 2.34 Å) and 1 Au at 2.53 Å", "Au": "2 Ni at 2.53 Å and 6 Si at 2.70 Å", "Si1": "4 Ni at 2.28 Å and 6 Si (3 at 2.65 and 3 at 2.72 Å)", "Si2": "3 Ni at 2.34 Å, 3 Au at 2.70 Å and 3 Si at 2.72 Å"}, "shortest_distances_of_other_pairs_Å": {"Ni–Ni": 3.72, "Au–Au": 3.74}, "lowest_mixture_of_other_formulas": [{"formula": "Ni3AuSi6", "space_group": "R-3m", "share_of_atoms": 0.952, "formation_energy_eV_per_atom": -0.335, "structure_is_from": "the Materials Project"}, {"formula": "Au", "share_of_atoms": 0.048}], "energy_above_that_mixture_meV_per_atom": 2}, "structure": {"cell": {"a": 3.737, "c": 24.297}, "sites": [["Ni", "6c", 0, 0, 0.1043], ["Au", "3a", 0, 0, 0], ["Si", "6c", 0, 0, 0.1983], ["Si", "6c", 0, 0, 0.4004]], "relaxed_in": "r²SCAN", "before_relaxation": {"source": "a calculated one from the Alexandria database", "space_group": "R-3m", "cell": {"a": 3.765, "c": 24.601}, "sites": [["Ni", "6c", 0, 0, 0.1043], ["Au", "3a", 0, 0, 0], ["Si", "6c", 0, 0, 0.198], ["Si", "6c", 0, 0, 0.3991]]}}, "notes_on_the_results": {"notes": ["The relaxed crystal is itself among the listed phases, one built by analogy with a form of Ni₂AuSn₄.", "No lower state came from starting with parallel spins."]}, "run_times": {"relaxation_and_ground_state": ["The learned potential PET-OMat, first guess at the structure, which DFT may not use (7 atoms): 14 s on 4 vCPUs (AMD EPYC).", "r²SCAN single point, 5 runs (7 atoms): from 8 s (100 k-points, spin-polarised) to 14 s (968 k-points) on 4 vCPUs (AMD EPYC), summing to 54 s.", "r²SCAN relaxation (7 atoms, 400 k-points, 6 steps): 17 s on 4 vCPUs (AMD EPYC).", "r²SCAN relaxation (7 atoms, 968 k-points, 5 steps): 9 s on 16 vCPUs (AMD EPYC).", "r²SCAN single point with band energies (7 atoms, 512 k-points, bands at 267 k-points): 20 s on 4 vCPUs (AMD EPYC).", "r²SCAN single point with density of states (7 atoms, 256 k-points, 2,048-point k-mesh for the density of states): 15 s on 4 vCPUs (AMD EPYC).", "r²SCAN+SOC single point with density of states (7 atoms, 256 k-points, 2,048-point k-mesh for the density of states): 18 s on 16 vCPUs (AMD EPYC).", "Together these used 15 vCPU-minutes."]}}